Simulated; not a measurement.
{"formula": "GeRuS", "space_group": "Pmn2_1", "property": "relaxed structure and formation energy", "method": {"name": "r²SCAN", "program": "dft", "known_error": "On compounds other than oxides and halides in our tests, it missed measured formation enthalpies by 0.06 eV per atom and volumes by 1.6% on average. Its competing phases and elements may have used any of our builds. Put on one zero, their energies agreed within 0.13 meV per atom in nine of ten, but about one magnetic run in fifty ended in another state."}, "notes": ["A learned potential took the relaxation's first steps, and DFT finished it. No distortion of lower symmetry was looked for, except any that an order of spins or orbitals brings, so the crystal may be unstable against one.", "The hull is built from a list of measured and predicted phases of these elements, in the same method. Most of those were relaxed by a learned potential and then loosely by DFT, which in a few left the potential's cell as it was.", "In our tests the cohesive energies of 22 transition metals missed by 0.4 eV per atom on average, and a compound carries its elements' errors in proportion.", "A label such as Ge1 counts that element's sites, in the structure's order.", "Our list of phases has no other structure of this formula, so none was compared."], "structure": {"cell": {"a": 8.892, "b": 6.09, "c": 5.286}, "sites": [["Ge", "2a", 0, 0.1053, 0], ["Ge", "4b", 0.1599, 0.6051, 0.1683], ["Ru", "2a", 0, 0.7513, 0.811], ["Ru", "4b", 0.1678, 0.2412, 0.3454], ["S", "2a", 0, 0.3654, 0.657], ["S", "4b", 0.1737, 0.869, 0.5116]], "relaxed_in": "r²SCAN", "before_relaxation": {"source": "a calculated one from the Alexandria database", "space_group": "Pmn2_1", "cell": {"a": 8.928, "b": 6.12, "c": 5.334}, "sites": [["Ge", "2a", 0, 0.1035, 0], ["Ge", "4b", 0.1606, 0.6035, 0.1679], ["Ru", "2a", 0, 0.7491, 0.809], ["Ru", "4b", 0.1679, 0.2388, 0.3463], ["S", "2a", 0, 0.3659, 0.6565], ["S", "4b", 0.1736, 0.8701, 0.5123]]}}, "values": {"formation_energy_eV_per_atom": -0.503, "energy_above_hull_meV_per_atom": 0, "cohesive_energy_eV_per_atom": 4.88, "band_gap_eV": 0.76, "gap_is_direct": false, "least_direct_gap_eV": 1.01, "density_g_per_cm3": 7.16, "volume_Å3_per_atom": 15.9, "magnetic_order": "none", "dimensions_of_bonding": 3, "is_polar": true, "nearest_neighbours_Å": {"Ru–S": 2.32, "Ge–Ru": 2.38}, "neighbours": {"Ge1": "3 Ru (1 at 2.38 and 2 at 2.50 Å) and 3 S (1 at 2.41 and 2 at 2.91 Å) [4 more S at 3.33 to 3.43 Å]", "Ge2": "3 Ru (1 at 2.41, 1 at 2.48 and 1 at 2.53 Å), 2 S at 2.43 and 3.03 Å and 1 Ge at 2.84 Å [3 more S at 3.29 to 3.38 Å]", "Ru1": "3 S (2 at 2.32 and 1 at 2.49 Å), 3 Ge (1 at 2.38 and 2 at 2.53 Å) and 2 Ru at 2.96 Å", "Ru2": "3 S (1 at 2.35, 1 at 2.36 and 1 at 2.43 Å), 3 Ge (1 at 2.41, 1 at 2.48 and 1 at 2.50 Å) and 2 Ru at 2.96 and 2.98 Å", "S1": "3 Ru (2 at 2.35 and 1 at 2.49 Å) and 3 Ge (1 at 2.41 and 2 at 3.03 Å)", "S2": "3 Ru (1 at 2.32, 1 at 2.36 and 1 at 2.43 Å) and 2 Ge at 2.43 and 2.91 Å"}, "lowest_mixture_of_other_formulas": [{"formula": "RuS2", "space_group": "Pa-3", "share_of_atoms": 0.5, "formation_energy_eV_per_atom": -0.703, "structure_is_from": "the Materials Project"}, {"formula": "Ru2Ge3", "space_group": "Pbcn", "share_of_atoms": 0.417, "formation_energy_eV_per_atom": -0.326, "structure_is_from": "the Materials Project"}, {"formula": "Ge", "share_of_atoms": 0.083}], "energy_above_that_mixture_meV_per_atom": -16}, "notes_on_the_results": {"notes": ["Through its 3 S, Ge1 shares edges with 2 Ge, and corners with 9 Ru. Through its 2 S, Ge2 shares an edge with 1 Ge, and corners with 1 Ge (Ge–S–Ge 173°) and 6 Ru. Through its 3 S, each Ru shares corners with 7 Ge and 6 Ru (Ru–S–Ru 78 to 123°).", "The formation energy is relative to diamond Ge, hcp Ru and orthorhombic S₈.", "The relaxed crystal is itself among the listed phases, one from Alexandria.", "No moments survive from a start with parallel spins.", "The band gap is indirect, from a point near k = (0.33, 0.5, 0) to a point near k = (0.2, 0, 0). The least direct gap lies at a point near k = (0.21, 0.27, 0). Here k is in the reciprocal axes of the conventional cell.", "At its size, the gap in r²SCAN is typically 20 to 40% too narrow, by our tests, and can be under half the real one."]}, "run_times": {"relaxation_and_ground_state": ["The learned potential PET-MAD, first guess at the structure, which DFT may not use (18 atoms): 18 s on 4 vCPUs (AMD EPYC).", "r²SCAN single point, 3 runs (18 atoms): from 37 s (36 k-points, spin-polarised) to 52 s (192 k-points) on 4 vCPUs (AMD EPYC), summing to 2.1 min.", "r²SCAN relaxation (18 atoms, 72 k-points, 8 steps): 28 s on 16 vCPUs (AMD EPYC).", "r²SCAN single point with band energies, 2 runs (18 atoms, 90 k-points): 16 s (bands at 35 k-points) and 31 s (bands at 113 k-points) on 16 vCPUs (AMD EPYC).", "r²SCAN single point with band energies (18 atoms, 90 k-points, bands at 10 k-points): 37 s on 4 vCPUs (AMD EPYC).", "Together these used 32 vCPU-minutes."]}}